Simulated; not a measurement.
{"material": "ScB₂ on 3C-SiC(001)", "family": "contacts to silicon carbide", "design": {"semiconductor": "3C-SiC", "face": "(001)", "contact": "ScB2"}, "name": "ScB₂ on 3C-SiC(001)", "semiconductor": "3C-SiC", "semiconductor_face": "(001)", "contact": "ScB2", "contact_structure": "relaxed from COD 1510831", "contact_space_group": "P6/mmm", "spin": "none, so any magnetic order is left out", "terminating_element": null, "segregated_element": null, "method": "Periodic cells of alternating semiconductor and contact, each with two interfaces and its own orientation of the contact, which takes the strain. The learned potential PET-MAD chose each cell's endings and arrangement. Our DFT code then relaxed all but the semiconductor's middle in r²SCAN (PAW, 480 eV). A barrier joins r²SCAN's Fermi level to the bulk's HSE06 band edges through the electrostatic potential in that middle, with spin–orbit coupling in the valence edge. It and the interface energy are means of the cell's two interfaces. The interface energy is against the bulk semiconductor and the strained contact, whose strain energy is the learned potential's, at the chemical potentials given, which are in the middle of any range that is left free, and against the pure element for any added atoms. That with no reservoir has each cell at the potentials that favour it least, of those that the two crystals allow. A relaxation has settled once its forces are under 0.12 eV/Å and the next step promises under 0.03 eV, or once they are under 0.35 eV/Å and two steps have gained under 0.03 eV.", "check_against_measurements": {"summary": "This method failed its comparison with measurements on such contacts. Against 8 published barriers of cleanly laid or reacted contacts on bare 6H-SiC, it was 0.39 eV off (root mean square), and 0.18 eV too high on average. Seven more, on oxygen-covered 3C-SiC, were 0.71 eV too low. Over all 15, the difference between two contacts was 0.51 eV off, which is worse than the 0.41 eV of predicting none, and had the right sign in only 12 of 23 pairs that differ by 0.2 eV or more. Most compounds, and interface energies, are unchecked. The calculated gaps are 0.11 to 0.14 eV under the measured ones in Hara's thesis (Kyoto University). So these values are this method's, and aren't known to be a real contact's.", "properties": {}}, "notes": ["with one cell, the barrier is that of the arrangement found, and another search could give a different one", "every interface is clean and at 0 K; the search lets the outer 3 to 4 Å of each crystal mix, which for a reactive metal can take up most or all of the contact, as that may be only 11 Å thick", "the search is short and can miss the lowest arrangement, and the barriers have no image lowering or band bending", "the k-mesh is shifted to leave out the zone's centre, so states at a band's very edge aren't sampled; a negative barrier means that the Fermi level lies in the band, and its size is rough", "VASP supplied the band edges' small steps from the k-mesh to the true extrema, and the spin–orbit shift"], "electron_barrier_eV": 0.53, "hole_barrier_eV": 1.7, "hse06_band_gap_eV": 2.22, "interface_energy_J_per_m2": 2.41, "interface_energy_with_no_reservoir_J_per_m2": 2.57, "values_are": "means over the cells", "cells_without_a_result": 0, "barrier_standard_error_eV": 0.48, "barrier_standard_error_is": "from the difference between a cell's two interfaces", "chemical_potentials_against_the_elements_eV": {"Si": -0.36, "C": -0.36, "Sc": -1.37, "B": -0.69}, "cells": [{"contact_face": "(10-11)", "contact_strains_percent": [3.7, -2.0], "area_angstrom2": 56.9, "formula": "C51B48Sc24Si54", "electron_barrier_eV": 0.53, "hole_barrier_eV": 1.7, "interface_energy_J_per_m2": 2.41, "rough_electron_barriers_at_the_semiconductors_upper_and_lower_faces_from_the_field_in_its_middle_eV": [0.05, 1.01], "k_mesh": [4, 4, 1], "largest_force_eV_per_angstrom": 0.092, "relaxation_settled": true, "thickest_mixed_layer_angstrom": 0.0, "contact_atoms": 72, "contact_atoms_over_3.6_angstrom_from_the_semiconductors": 44, "structure_from_the_learned_potential": {"lattice_angstrom": [[6.157, 0.0, 0.0], [0.0, 9.236, 0.0], [3.054, -1.207, 33.024]], "species": ["B", "B", "B", "B", "Sc", "Sc", "Sc", "Sc", "B", "B", "B", "B", "B", "B", "B", "B", "Sc", "Sc", "Sc", "Sc", "B", "B", "C", "B", "C", "C", "Si", "Si", "Si", "Si", "Si", "Si", "C", "C", "C", "C", "C", "C", "Si", "Si", "Si", "Si", "Si", "Si", "C", "C", "C", "C", "C", "C", "Si", "Si", "Si", "Si", "Si", "Si", "C", "C", "C", "C", "C", "C", "Si", "Si", "Si", "Si", "Si", "Si", "C", "C", "C", "C", "C", "C", "Si", "Si", "Si", "Si", "Si", "Si", "C", "C", "C", "C", "C", "C", "Si", "Si", "Si", "Si", "Si", "Si", "C", "C", "C", "C", "C", "C", "Si", "Si", "Si", "Si", "Si", "Si", "C", "C", "C", "C", "C", "C", "Si", "Si", "Si", "Si", "Si", "Si", "C", "C", "C", "C", "C", "C", "Si", "Si", "Si", "Si", "Si", "Si", "B", "B", "B", "B", "B", "Sc", "Sc", "Sc", "Sc", "B", "B", "B", "B", "B", "B", "B", "B", "Sc", "Sc", "Sc", "Sc", "B", "B", "B", "B", "B", "B", "B", "B", "Sc", "Sc", "Sc", "Sc", "B", "B", "B", "B", "B", "B", "B", "B", "Sc", "Sc", "Sc", "Sc", "B", "B", "B", "B"], "cartesian_positions_angstrom": [[3.102, 1.255, -13.132], [0.026, 1.27, -13.118], [1.56, 5.834, -13.079], [4.643, 5.832, -13.078], [1.56, 8.435, -12.796], [4.639, 8.435, -12.796], [3.102, 3.839, -12.719], [0.026, 3.831, -12.688], [4.627, 1.825, -12.413], [1.582, 1.826, -12.404], [0.02, 6.405, -12.364], [3.1, 6.399, -12.363], [3.099, 7.572, -11.033], [0.018, 7.572, -11.031], [4.607, 2.955, -10.967], [1.618, 2.965, -10.912], [3.098, 0.952, -10.637], [0.023, 0.956, -10.632], [1.565, 5.552, -10.484], [4.628, 5.55, -10.482], [1.556, 8.132, -10.34], [4.637, 8.133, -10.335], [3.118, 3.304, -10.227], [0.041, 3.369, -10.216], [4.63, 9.211, -9.202], [1.551, 9.197, -9.201], [3.451, 3.145, -8.248], [5.818, 3.145, -8.206], [2.961, 6.128, -8.16], [0.123, 6.115, -8.156], [3.086, 9.226, -8.121], [0.009, 9.231, -8.116], [3.078, 1.584, -7.13], [6.154, 1.572, -7.1], [3.072, 4.598, -7.068], [0.005, 7.679, -7.071], [3.081, 7.679, -7.071], [6.152, 4.612, -7.033], [1.54, 1.585, -6.032], [4.616, 1.556, -6.002], [1.538, 4.595, -5.992], [4.621, 7.678, -5.99], [1.542, 7.688, -5.979], [4.614, 4.627, -5.973], [1.541, 3.077, -4.889], [1.542, 6.148, -4.897], [1.541, 0.018, -4.919], [4.615, 3.081, -4.891], [4.615, 6.16, -4.886], [4.616, 0.0, -4.912], [3.079, 0.0, -3.81], [3.079, 3.079, -3.81], [3.079, 6.157, -3.81], [6.157, 0.0, -3.81], [6.157, 3.079, -3.81], [6.157, 6.157, -3.81], [3.079, 1.539, -2.721], [3.079, 4.618, -2.721], [3.079, 7.696, -2.721], [6.157, 1.539, -2.721], [6.157, 4.618, -2.721], [6.157, 7.696, -2.721], [4.618, 7.696, -1.633], [4.618, 1.539, -1.633], [4.618, 4.618, -1.633], [1.539, 7.696, -1.633], [1.539, 1.539, -1.633], [1.539, 4.618, -1.633], [4.618, 0.0, -0.544], [4.618, 3.079, -0.544], [4.618, 6.157, -0.544], [1.539, 0.0, -0.544], [1.539, 3.079, -0.544], [1.539, 6.157, -0.544], [0.0, 6.157, 0.544], [0.0, 0.0, 0.544], [0.0, 3.079, 0.544], [3.079, 6.157, 0.544], [3.079, 0.0, 0.544], [3.079, 3.079, 0.544], [0.0, 7.696, 1.633], [0.0, 1.539, 1.633], [0.0, 4.618, 1.633], [3.079, 7.696, 1.633], [3.079, 1.539, 1.633], [3.079, 4.618, 1.633], [1.539, 4.618, 2.721], [1.539, 7.696, 2.721], [1.539, 1.539, 2.721], [4.618, 4.618, 2.721], [4.618, 7.696, 2.721], [4.618, 1.539, 2.721], [1.539, 6.157, 3.81], [1.539, 0.0, 3.81], [1.539, 3.079, 3.81], [4.618, 6.157, 3.81], [4.618, 0.0, 3.81], [4.618, 3.079, 3.81], [3.078, 3.07, 4.895], [3.079, 6.147, 4.891], [3.079, 0.013, 4.901], [6.158, 3.07, 4.896], [6.157, 6.147, 4.891], [6.158, 0.012, 4.901], [6.157, 7.701, 5.97], [3.08, 7.701, 5.969], [6.156, 4.597, 5.98], [3.08, 4.597, 5.98], [0.003, 1.551, 6.031], [3.077, 1.551, 6.03], [1.541, 7.678, 7.036], [4.618, 7.676, 7.038], [1.54, 4.59, 7.059], [4.618, 4.594, 7.065], [4.618, 1.572, 7.127], [1.54, 1.566, 7.138], [1.54, 6.145, 8.084], [4.619, 6.145, 8.106], [4.62, 9.226, 8.149], [1.541, 9.214, 8.18], [4.617, 3.107, 8.258], [1.538, 3.107, 8.261], [3.068, 6.051, 9.157], [0.013, 6.051, 9.158], [6.146, 9.035, 9.206], [3.092, 9.036, 9.205], [6.156, 3.299, 9.374], [3.079, 3.299, 9.374], [3.171, 7.548, 10.57], [6.063, 7.546, 10.572], [0.001, 2.63, 11.294], [3.077, 2.628, 11.294], [4.616, 7.099, 11.512], [1.537, 0.315, 11.594], [4.618, 0.369, 11.603], [6.126, 5.073, 11.7], [3.104, 5.073, 11.7], [1.538, 3.027, 12.012], [4.617, 3.035, 12.02], [3.141, 7.656, 12.222], [6.093, 7.654, 12.223], [1.539, 4.18, 13.459], [4.618, 4.152, 13.481], [3.07, 8.811, 13.48], [0.006, 8.81, 13.481], [6.157, 2.15, 13.764], [3.074, 2.149, 13.764], [4.616, 6.734, 13.89], [1.538, 6.746, 13.88], [1.538, 0.134, 14.17], [4.616, 0.139, 14.184], [6.156, 4.703, 14.204], [3.077, 4.703, 14.203], [3.075, 5.846, 15.646], [6.16, 5.846, 15.646], [4.617, 1.268, 15.604], [1.539, 1.268, 15.602], [6.156, 8.468, 15.978], [3.077, 8.468, 15.978], [1.538, 3.832, 15.988], [4.616, 3.831, 15.991], [4.616, 6.42, 16.359], [1.539, 6.424, 16.35], [6.156, 1.822, 16.321], [3.077, 1.822, 16.322], [4.617, 7.563, 17.763], [1.539, 7.565, 17.763], [6.158, 2.941, 17.779], [3.078, 2.941, 17.783], [1.539, 0.928, 18.11], [4.616, 0.929, 18.11], [3.076, 5.522, 18.144], [6.156, 5.521, 18.145], [6.156, 8.141, 18.466], [3.078, 8.146, 18.471], [1.539, 3.497, 18.504], [4.615, 3.498, 18.504]]}, "structure_relaxed_in_r2scan": {"lattice_angstrom": [[6.157, 0.0, 0.0], [0.0, 9.236, 0.0], [3.052, -1.111, 32.991]], "species": ["B", "B", "B", "B", "Sc", "Sc", "Sc", "Sc", "B", "B", "B", "B", "B", "B", "B", "B", "Sc", "Sc", "Sc", "Sc", "B", "B", "C", "B", "C", "C", "Si", "Si", "Si", "Si", "Si", "Si", "C", "C", "C", "C", "C", "C", "Si", "Si", "Si", "Si", "Si", "Si", "C", "C", "C", "C", "C", "C", "Si", "Si", "Si", "Si", "Si", "Si", "C", "C", "C", "C", "C", "C", "Si", "Si", "Si", "Si", "Si", "Si", "C", "C", "C", "C", "C", "C", "Si", "Si", "Si", "Si", "Si", "Si", "C", "C", "C", "C", "C", "C", "Si", "Si", "Si", "Si", "Si", "Si", "C", "C", "C", "C", "C", "C", "Si", "Si", "Si", "Si", "Si", "Si", "C", "C", "C", "C", "C", "C", "Si", "Si", "Si", "Si", "Si", "Si", "C", "C", "C", "C", "C", "C", "Si", "Si", "Si", "Si", "Si", "Si", "B", "B", "B", "B", "B", "Sc", "Sc", "Sc", "Sc", "B", "B", "B", "B", "B", "B", "B", "B", "Sc", "Sc", "Sc", "Sc", "B", "B", "B", "B", "B", "B", "B", "B", "Sc", "Sc", "Sc", "Sc", "B", "B", "B", "B", "B", "B", "B", "B", "Sc", "Sc", "Sc", "Sc", "B", "B", "B", "B"], "cartesian_positions_angstrom": [[3.105, 1.202, -13.117], [0.027, 1.223, -13.093], [1.564, 5.785, -13.06], [4.642, 5.784, -13.056], [1.562, 8.385, -12.765], [4.644, 8.383, -12.754], [3.102, 3.803, -12.705], [0.033, 3.795, -12.676], [4.63, 1.783, -12.395], [1.582, 1.784, -12.39], [0.022, 6.37, -12.355], [3.104, 6.371, -12.36], [3.099, 7.547, -11.016], [0.021, 7.548, -11.012], [4.607, 2.904, -10.959], [1.62, 2.918, -10.926], [3.097, 0.925, -10.607], [0.029, 0.936, -10.597], [1.567, 5.509, -10.468], [4.631, 5.518, -10.459], [1.556, 8.117, -10.337], [4.639, 8.123, -10.333], [3.117, 3.299, -10.234], [0.039, 3.371, -10.223], [4.631, 9.197, -9.196], [1.553, 9.185, -9.196], [3.45, 3.163, -8.232], [5.823, 3.161, -8.191], [2.95, 6.149, -8.17], [0.14, 6.133, -8.172], [3.089, 9.229, -8.1], [0.009, 9.229, -8.096], [3.08, 1.584, -7.124], [6.154, 1.572, -7.101], [3.066, 4.617, -7.072], [0.009, 7.678, -7.068], [3.079, 7.682, -7.066], [6.159, 4.628, -7.041], [1.54, 1.583, -6.028], [4.618, 1.558, -6.0], [1.538, 4.602, -5.991], [4.622, 7.679, -5.992], [1.542, 7.693, -5.975], [4.614, 4.638, -5.981], [1.541, 3.078, -4.888], [1.542, 6.152, -4.893], [1.541, 0.02, -4.912], [4.616, 3.086, -4.896], [4.615, 6.163, -4.884], [4.616, 0.001, -4.909], [3.079, 0.0, -3.81], [3.079, 3.079, -3.81], [3.079, 6.157, -3.81], [6.157, 0.0, -3.81], [6.157, 3.079, -3.81], [6.157, 6.157, -3.81], [3.079, 1.539, -2.721], [3.079, 4.618, -2.721], [3.079, 7.696, -2.721], [6.157, 1.539, -2.721], [6.157, 4.618, -2.721], [6.157, 7.696, -2.721], [4.618, 7.696, -1.633], [4.618, 1.539, -1.633], [4.618, 4.618, -1.633], [1.539, 7.696, -1.633], [1.539, 1.539, -1.633], [1.539, 4.618, -1.633], [4.618, 0.0, -0.544], [4.618, 3.079, -0.544], [4.618, 6.157, -0.544], [1.539, 0.0, -0.544], [1.539, 3.079, -0.544], [1.539, 6.157, -0.544], [0.0, 6.157, 0.544], [0.0, 0.0, 0.544], [0.0, 3.079, 0.544], [3.079, 6.157, 0.544], [3.079, 0.0, 0.544], [3.079, 3.079, 0.544], [0.0, 7.696, 1.633], [0.0, 1.539, 1.633], [0.0, 4.618, 1.633], [3.079, 7.696, 1.633], [3.079, 1.539, 1.633], [3.079, 4.618, 1.633], [1.539, 4.618, 2.721], [1.539, 7.696, 2.721], [1.539, 1.539, 2.721], [4.618, 4.618, 2.721], [4.618, 7.696, 2.721], [4.618, 1.539, 2.721], [1.539, 6.157, 3.81], [1.539, 0.0, 3.81], [1.539, 3.079, 3.81], [4.618, 6.157, 3.81], [4.618, 0.0, 3.81], [4.618, 3.079, 3.81], [3.078, 3.072, 4.898], [3.078, 6.155, 4.894], [3.078, 0.017, 4.905], [6.158, 3.072, 4.898], [6.158, 6.155, 4.893], [6.157, 0.017, 4.905], [6.157, 7.71, 5.979], [3.078, 7.71, 5.979], [6.157, 4.604, 5.974], [3.079, 4.604, 5.974], [0.003, 1.552, 6.033], [3.076, 1.552, 6.034], [1.539, 7.69, 7.054], [4.618, 7.688, 7.052], [1.539, 4.6, 7.052], [4.618, 4.602, 7.056], [4.618, 1.579, 7.137], [1.539, 1.574, 7.148], [1.539, 6.15, 8.082], [4.618, 6.149, 8.098], [4.618, 9.236, 8.18], [1.54, 9.227, 8.212], [4.618, 3.119, 8.248], [1.54, 3.118, 8.252], [3.068, 6.034, 9.164], [0.011, 6.034, 9.164], [6.141, 9.08, 9.261], [3.095, 9.082, 9.261], [6.157, 3.312, 9.363], [3.079, 3.313, 9.364], [3.178, 7.505, 10.572], [6.056, 7.503, 10.573], [-0.003, 2.552, 11.26], [3.08, 2.552, 11.261], [4.617, 7.061, 11.489], [1.538, 0.244, 11.63], [4.616, 0.293, 11.622], [6.132, 5.03, 11.688], [3.101, 5.03, 11.689], [1.538, 2.952, 12.006], [4.617, 2.958, 12.011], [3.144, 7.6, 12.216], [6.089, 7.602, 12.216], [1.538, 4.149, 13.438], [4.617, 4.129, 13.459], [3.071, 8.792, 13.486], [0.006, 8.792, 13.485], [6.159, 2.139, 13.751], [3.075, 2.136, 13.75], [4.617, 6.693, 13.853], [1.538, 6.721, 13.858], [1.538, 0.122, 14.167], [4.617, 0.125, 14.18], [6.158, 4.687, 14.178], [3.076, 4.687, 14.178], [3.075, 5.842, 15.628], [6.158, 5.844, 15.63], [4.617, 1.25, 15.608], [1.538, 1.254, 15.603], [6.155, 8.468, 15.966], [3.078, 8.468, 15.965], [1.538, 3.824, 15.961], [4.617, 3.826, 15.971], [4.615, 6.42, 16.333], [1.541, 6.432, 16.327], [6.158, 1.821, 16.302], [3.077, 1.821, 16.302], [4.617, 7.58, 17.766], [1.539, 7.582, 17.763], [6.155, 2.973, 17.767], [3.079, 2.97, 17.773], [1.54, 0.951, 18.107], [4.616, 0.946, 18.108], [3.078, 5.54, 18.134], [6.154, 5.538, 18.131], [6.155, 8.171, 18.455], [3.08, 8.182, 18.463], [1.539, 3.524, 18.493], [4.616, 3.525, 18.487]]}}], "notes_on_the_results": {"notes": ["the search could add or remove atoms at the chemical potentials given, as if from a reservoir, and the interface energy includes what that gained; had the two crystals been their only source, with pure elements left over, the same cells would give 2.57 J/m², or less if those elements reacted in turn"]}, "run_times": ["structure search with the learned potential PET-MAD, 5 runs (130 to 227 atoms): 513 to 1,065 s each on 16 vCPUs (AMD EPYC, Intel Xeon).", "r²SCAN relaxation in our DFT code (177 atoms): 75 s on 16 vCPUs (AMD EPYC).", "r²SCAN single point in our DFT code (177 atoms): 304 s on 16 vCPUs (Intel Xeon)."]}